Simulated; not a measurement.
{"formula": "Y2CoFeO6", "space_group": "C2/m", "property": "band gap and magnetic moments under pressure", "method": {"name": "r²SCAN+U (U = 2.3 eV on Co and 2.5 eV on Fe), from cells of slightly less and more volume with the shape and atoms relaxed, at 0 K", "program": "dft", "known_error": "In our tests of r²SCAN on nine mostly stiff crystals without moments, the gap's dE/d ln V was on average 1.0 eV from the measured one and its dE/dP 7 meV per GPa, though a soft crystal's error per GPa can be many times that, and those tests say nothing of a magnet's slopes."}, "notes": ["The remaining notes are on the crystal's structure and ground state.", "In our tests on oxides, the gap in r²SCAN with a U missed measured ones by 0.5 eV on average, and was about as often too wide as too narrow.", "r²SCAN+U can choose the wrong magnetic order, or give one to a crystal that really has none."], "caution": "Some of these results are doubtful; see the notes after them.", "structure": {"cell": {"a": 9.249, "b": 5.297, "c": 5.357, "beta": 124.52}, "sites": [["Y", "4i", 0.2523, 0, 0.7722], ["Co", "2a", 0, 0, 0], ["Fe", "2d", 0, 0.5, 0.5], ["O", "4i", 0.2452, 0, 0.3504], ["O", "8j", 0.0604, 0.2468, 0.8158]], "relaxed_in": "r²SCAN+U (U = 2.3 eV on Co and 2.5 eV on Fe)", "starting_structure": "a calculated one from the Alexandria database"}, "values": {"gap_slope_with_pressure_meV_per_GPa": -4.0, "gap_slope_with_log_volume_eV": 0.74, "least_direct_gap_slope_with_log_volume_eV": null, "log_moment_slope_with_log_volume": 0.61, "hydrostatic_bulk_modulus_GPa": 183}, "ground_state": {"method": "r²SCAN+U", "program": "dft", "energy_above_hull_meV_per_atom": 49, "band_gap_eV": 1.86, "magnetic_order": "ferromagnetic"}, "notes_on_the_results": {"notes": ["With 2% less and more volume (steps of 0.02 in ln V), and the shape and atoms relaxed, in the same magnetic order, the pressure changes by +3.83 and −3.48 GPa, which is a bulk modulus of 183 GPa. Each 1% of volume changes a by 0.36%, b by 0.37% and c by 0.18%, and the angles too.", "The r²SCAN+U gap changes by −15 meV when squeezed and by +14 meV when stretched, so dE/d ln V is 0.74 eV and dE/dP is −4.0 meV per GPa.", "The least direct gap changes by −11 meV when squeezed and by −16 meV when stretched. Those make no single slope. The squeezed side alone gives a dE/d ln V of 0.55 eV and the stretched side −0.80, and neither counts as a result.", "The integral of the spin density's size, which is 0.56 μB per atom, changes by −1.26% when squeezed and by +1.20% when stretched, so d ln m/d ln V is 0.61. The net moment doesn't change.", "A slope of under 1 eV in the volume is within the method's error, so even its sign is unsure.", "The remaining notes are on the crystal's structure and ground state.", "The crystal's relaxation began in space group R-3 with 10 atoms in the primitive cell, and didn't keep that symmetry.", "Another structure of this formula, one built by analogy with a form of Sm₂CoFeO₆, in space group P2_1/c, lies 33 meV per atom below the crystal."]}, "run_times": {"this_property": ["r²SCAN+U relaxation in a fixed cell, 11 runs (20 atoms, 192 k-points, spin-polarised): from 76 s (3 steps) to 5.5 min (4 steps) on 16 vCPUs (Intel Xeon), summing to 34 min.", "r²SCAN+U single point, 3 runs (10 atoms, 7×7×7 k-mesh, spin-polarised): 1.9 to 2.2 min each on 4 vCPUs (Intel Xeon), summing to 6.0 min.", "r²SCAN+U single point with band energies, 3 runs (10 atoms, 7×7×7 k-mesh, spin-polarised): from 72 s (bands at 115 k-points) to 3.0 min (bands at 157 k-points) on 4 vCPUs (Intel Xeon), summing to 6.8 min.", "Together these used 9.9 vCPU-hours."]}}